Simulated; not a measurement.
{"formula": "Cu2FeGaO4", "space_group": "P-3m1", "property": "band gap", "method": {"name": "HSE06, without phonons or spin–orbit coupling", "program": "dft", "known_error": "In our tests on 44 magnetic insulators of 3d metals, HSE06 missed the measured gap, mostly an edge of absorption, by 0.7 eV on average, and was usually too wide."}, "notes": ["Whether the gap is direct is judged in the zone of the magnetic cell, which is 4 times as large as the crystal's primitive cell and folds its bands.", "The remaining notes are on the crystal's structure and ground state.", "r²SCAN binds monovalent Cu in oxides too weakly against divalent Cu and the metal, by about 0.1 eV for each Cu atom in our test against measurement. So it makes Cu₂O unstable against CuO and Cu, though the real one is stable.", "r²SCAN+U can choose the wrong magnetic order, or give one to a crystal that really has none."], "structure": {"cell": {"a": 3, "c": 11.439}, "sites": [["Cu", "2d", "1/3", "2/3", 0.2511], ["Fe", "1a", 0, 0, 0], ["Ga", "1b", 0, 0, 0.5], ["O", "2d", "1/3", "2/3", 0.0915], ["O", "2d", "1/3", "2/3", 0.4129]], "relaxed_in": "r²SCAN+U (U = 2.5 eV on Fe)", "starting_structure": "a calculated one from the Open Quantum Materials Database"}, "values": {"band_gap_eV": 1.79, "gap_type": "indirect", "least_direct_gap_eV": 1.92, "sizes_of_the_largest_moments_within_atomic_spheres_μB": {"Fe": 4.04, "O": 0.27}}, "measured": ["Measured on CuGa0.5Fe0.5O2 (alloy, delafossite, R-3m): optical gap 3.4 eV (film, direct)."], "ground_state": {"method": "r²SCAN+U", "program": "dft", "energy_above_hull_meV_per_atom": 9, "band_gap_eV": 1.0, "magnetic_order": "antiferromagnetic"}, "run_times": {"this_property": ["HSE06 single point with band energies (32 atoms, 24 k-points, bands at 7 k-points, spin-polarised): 2.1 min on 16 vCPUs (AMD EPYC)."]}}